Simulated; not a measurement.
{"material": "amorphous W₇₂Ti₂₈", "nominal_atomic_percent": {"Ti": 28.0, "W": 72.0}, "how_its_cells_were_made": "The learned potential PET-MAD-S 1.6 cooled 6 melts of about 100 atoms (starting temperature 2800 to 3300 K) at 23 to 210 K/ps, with its pressure corrected to DFT's, to 45% of their starting temperature, and then to 300 K in a few ps. VASP, in r²SCAN at one k-point, without spin, then relaxed each glass's atoms and volume at 0 K. So fast a quench leaves more disorder than a real glass has, and the composition may really crystallise or unmix.", "cell": "Number 2 of 5. One cell's values scatter about the glass's.", "atoms_in_the_cell": {"Ti": 28, "W": 72}, "structure": {"method": "A learned potential's quench, relaxed in r²SCAN by VASP.", "cubic_cell_side_angstrom": 11.819, "positions_angstrom": {"Ti": [[7.05, 9.74, 3.21], [7.67, 3.8, 11.51], [11.21, 7.08, 0.37], [11.58, 11.48, 7.59], [3.53, 7.2, 6.55], [8.57, 6.4, 11.58], [9.25, 9.09, 11.64], [4.23, 5.98, 1.15], [8.09, 7.7, 7.24], [10.0, 9.51, 3.13], [11.44, 6.07, 3.09], [4.71, 5.35, 8.51], [7.0, 5.37, 1.93], [8.01, 11.49, 10.11], [6.67, 1.22, 11.64], [2.86, 0.17, 8.16], [8.59, 9.77, 5.65], [4.38, 8.84, 2.3], [4.21, 10.18, 6.96], [7.76, 2.7, 2.21], [5.8, 0.78, 8.48], [10.02, 6.72, 5.56], [0.5, 6.11, 9.87], [0.19, 9.82, 0.46], [10.12, 2.2, 6.36], [9.14, 7.12, 2.25], [8.19, 2.61, 8.96], [2.13, 11.65, 5.61]], "W": [[11.65, 4.31, 5.52], [0.84, 3.78, 2.91], [0.9, 2.23, 7.36], [2.87, 2.91, 0.09], [9.37, 9.9, 8.79], [4.41, 0.28, 1.55], [6.28, 3.15, 7.09], [11.25, 0.04, 2.08], [0.05, 2.37, 0.41], [4.43, 11.16, 4.13], [10.2, 4.33, 10.57], [0.48, 6.83, 7.42], [3.21, 10.01, 0.35], [5.25, 2.95, 1.27], [9.15, 4.57, 3.92], [6.22, 10.31, 0.34], [1.69, 0.32, 0.5], [6.51, 11.74, 5.58], [7.61, 5.38, 8.99], [6.14, 6.06, 6.46], [4.03, 0.76, 10.74], [5.8, 8.74, 5.47], [10.77, 8.91, 6.98], [5.5, 7.88, 8.29], [1.14, 4.99, 0.54], [0.58, 8.69, 2.64], [2.02, 7.66, 11.74], [9.4, 1.75, 0.04], [6.86, 10.12, 7.79], [7.86, 2.27, 4.95], [0.6, 7.78, 5.04], [4.77, 6.62, 3.94], [2.01, 10.9, 2.9], [4.22, 4.38, 5.95], [5.96, 5.78, 11.04], [11.74, 8.8, 9.69], [9.15, 0.13, 4.12], [9.8, 7.06, 9.23], [2.43, 1.68, 2.82], [3.47, 2.8, 8.66], [2.31, 2.85, 5.26], [7.57, 6.98, 4.4], [10.77, 4.44, 7.98], [8.72, 11.31, 1.22], [8.49, 4.76, 6.53], [2.72, 7.62, 9.07], [2.14, 6.71, 2.46], [0.94, 3.64, 9.87], [4.61, 7.97, 11.12], [6.35, 4.39, 4.28], [9.93, 4.51, 1.34], [6.68, 7.85, 1.17], [8.43, 0.41, 7.35], [5.59, 3.22, 10.01], [10.62, 1.78, 9.28], [3.12, 5.28, 10.48], [10.38, 2.33, 3.07], [2.08, 5.64, 4.86], [11.72, 10.42, 4.83], [2.87, 8.97, 4.65], [0.26, 1.27, 4.6], [3.62, 4.22, 3.05], [4.21, 1.32, 6.3], [1.32, 1.18, 9.91], [2.03, 4.84, 7.65], [4.97, 10.26, 9.76], [10.94, 11.48, 10.75], [7.31, 8.4, 10.04], [5.15, 2.09, 4.02], [1.65, 9.39, 7.22], [6.83, 0.42, 2.71], [1.91, 10.38, 9.96]]}}, "density": {"method": "The volume that VASP's r²SCAN gave after the learned potential's quench.", "known_error": "Against 31 measured amorphous metals it was 3% high on average, and its root-mean-square error in a change was 9%.", "g_per_cm3": 14.7}, "resistivity": {"method": "Calculated by the Kubo–Greenwood formula, in r²SCAN without spin, by our plane-wave PAW DFT code, at 500 eV on a shifted 3×3×3 mesh. The formula's delta function is broadened to a half-width of 0.1 eV at 1/e of its height. The conductivity is averaged over the axes. The structure is VASP's relaxed one, with no thermal motion, so the temperature enters only by the Fermi function. Spin–orbit coupling, localisation beyond the cell, and a real sample's impurities, voids and surfaces are left out.", "known_error": "It narrowly missed our bar on 93 measured amorphous metals with under 40% of Mn, Fe and Co. It was about 10% low on average, and the root-mean-square error of the logarithm was 26% (32% among films), against 53% for one constant. By a split made afterwards, the 71 that are based on transition metals give 21% against 28%, with 83% of clearly different pairs in the right order, where our bar is 85%. All ten that measure over 300 µΩ cm came out at 0.4 to 0.7 of that. Only one of the 93 held nitrogen, and none was a boride or phosphide of an early transition metal.", "cautions": ["Some of these results are doubtful; see the notes after them."], "at_300_k_microohm_cm": 136.0, "at_other_broadenings_microohm_cm": {"0.05 eV": 143.0, "0.2 eV": 140.0, "0.4 eV": 137.0}, "notes_on_the_results": {"cautions": ["In this cell, Bragg reflections are stronger than in most of our glasses, and such partial order can lower the resistivity.", "Among the checked alloys that were calculated at 100 to 200 µΩ cm, one constant did as well as this method (22%), so a small difference from another such alloy may not be real."]}}, "density_of_states": {"method": "Our sums over the same levels, in r²SCAN without spin, by our plane-wave PAW DFT code, each broadened by exp(−x²/s²) with s = 0.15 eV, and counting both spins.", "known_error": "It wasn't checked against measurements. A measured Sommerfeld coefficient is larger than the bare one, by the electrons' coupling to vibrations and spins.", "at_the_fermi_level_per_ev_and_atom": 0.79}, "run_times": ["r²SCAN ground state and Kubo–Greenwood sums in our DFT code (100 atoms): 331 s on 16 vCPUs (AMD EPYC)."]}